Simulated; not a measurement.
{"formula": "GaSF", "space_group": "Pnnm", "property": "orbital make-up of the electronic states", "method": {"name": "r²SCAN+rVV10, with Löwdin's projections of the states", "program": "our DFT code", "known_error": "In our tests on 61 crystals, our DFT code and VASP agreed within 0.05 eV on a centre and 1 point on a share nine times in ten, but another choice of orbitals often changes a share by 10 to 60% of itself, and typically moves a centre by 0.1 eV, or by 0.3 for an early metal's d and 0.7 for a metal's p."}, "notes": ["Our DFT code projects the states on free atoms' orbitals, made orthogonal by Löwdin's method, and our own script averages over energy, so counts and shares are approximate.", "A shell's centre is the mean energy of the middle 80% of its filled states, over all its element's atoms, and its marks are the means around their 10% and 90% points. Its count includes its share of the bonds, so a formally empty shell has one too.", "Energies are from the valence-band top, and states are counted down to −12 eV, or −17 for Ga 4s. A shell may have gaps between its marks, so its centre is a mean and needn't be a level. Weight in a distant band can pull a mark far out, and the centre too.", "The shares of the highest filled and the lowest empty state are means over any states that are degenerate with them. Those within 0.3 eV can differ, since a flatter band nearby can outweigh that state.", "The rest of the states lies in shells that aren't named, such as most elements' outer s, or in no orbital, as between the atoms.", "The remaining notes are on the crystal's structure and ground state.", "The gap in r²SCAN+rVV10 is typically 20 to 30% too narrow, by our tests."], "caution": "Some of these results are doubtful; see the notes after them.", "structure": {"cell": {"a": 5.006, "b": 11.326, "c": 3.642}, "sites": [["Ga", "4g", 0.049, 0.1691, 0], ["S", "4g", 0.179, 0.6518, 0], ["F", "4g", 0.2158, 0.935, 0]], "relaxed_in": "r²SCAN+rVV10", "starting_structure": "a calculated one from the Open Quantum Materials Database"}, "values": {"filled_shells": {"Ga 4s": {"electrons_per_atom": 0.8, "centre_eV": -6.32, "lower_mark_eV": -12.5, "upper_mark_eV": -3.1}, "Ga 4p": {"electrons_per_atom": 1.2, "centre_eV": -4.14, "lower_mark_eV": -11.6, "upper_mark_eV": -1.1}, "S 3p": {"electrons_per_atom": 4.4, "centre_eV": -1.96, "lower_mark_eV": -5.1, "upper_mark_eV": -0.5}, "F 2p": {"electrons_per_atom": 5.6, "centre_eV": -2.99, "lower_mark_eV": -4.8, "upper_mark_eV": -1.6}}, "shares_within_0.3_eV_of_the_valence_band_top_percent": {"S 3p": 79, "F 2p": 14, "Ga 4p": 3, "the rest": 4}, "shares_within_0.3_eV_of_the_conduction_band_bottom_percent": {"Ga 4s": 52, "S 3p": 22, "Ga 4p": 3, "F 2p": 3, "the rest": 19}, "shares_of_the_highest_filled_state_percent": {"S 3p": 74, "F 2p": 20, "Ga 4p": 4, "the rest": 3}, "shares_of_the_lowest_empty_state_percent": {"Ga 4s": 55, "S 3p": 21, "F 2p": 3, "Ga 4p": 1, "the rest": 20}}, "ground_state": {"method": "r²SCAN+rVV10", "program": "our DFT code", "energy_above_hull_meV_per_atom": 106, "magnetic_order": "none"}, "notes_on_the_results": {"notes": ["What a shell has below the lowest energy that is counted, as in the 2s bands of N, O and F, is left out, so its count can be short. That limit may run through a band here, so the marks and centres of Ga 4p may depend on it."]}, "run_times": {"this_property": ["Our DFT code, r²SCAN+rVV10 single point with density of states (12 atoms, 105 k-points, 825-point k-mesh for the density of states): 17 s on 16 vCPUs (Intel Xeon)."]}}